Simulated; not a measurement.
{"step": "Si• + H₂O → Si–OH + H", "site": "a dangling bond on Si, backed by three C", "place": "0.2 Å into the 4H-SiC from interface 1, 4H-SiC(1-100) under SiO₂", "stack": "SiO₂ on 4H-SiC(1-100)", "series": ["a molecule that passivates one dangling bond and frees an H atom (at H162, a dangling bond on Si, backed by three C) in a stack of SiO₂ on 4H-SiC(1-100), by the molecule"], "model": "The clean cell has 265 atoms and is 12.3 × 10.1 Å in the plane. It repeats 13 Å of 4H-SiC and 12 Å of amorphous SiO₂, with no vacuum. In the plane the 4H-SiC has r²SCAN's lattice constant (a = 3.078 Å). The film is one small, fully bonded network of about 2.2 g/cm³, which stands in for the glass. Interface 1 has seven Si–O, four C–Si and three C–O bonds to the film. Interface 2 has seven Si–O, five C–Si and two C–O bonds to the film. The cell is one of 48 networks that were annealed by switching bonds under a model of springs, with four H atoms on chosen sorts of site. The learned potential PET-MAD relaxed the lowest, and r²SCAN chose among eight for a low energy, a clean gap, a small field in the channel and a usual density. The cell was aged until 47 anneals and pushes with PET-MAD proposed nothing that r²SCAN put 0.01 eV lower. r²SCAN then relaxed its atoms and its period. A real interface has many local structures, and this is only one.", "method": "Plane-wave PAW DFT in our DFT code, with waves that fade out about a cutoff of 510 eV and end at 561, the one k-point (¼, ¼, ¼) and 0.01 eV of Gaussian smearing. A model of springs sketched routes for this step, with its possible partners and the sides from which they meet. PET-MAD and another learned potential followed those, and proposed 6 routes. The meta-GGA r²SCAN took a single point at each one's top, and relaxed the ends of the lowest 5, with all atoms free in a fixed lattice. It ran a climbing-image nudged elastic band of five inner images on 2 of them, and the one with about the lowest top is given, with a preference for the named bonds and for low ends. The screened hybrid HSE06 then relaxed that route's ends and band again. The values in the double range-separated hybrid HISS and the long-range corrected hybrid LC-ωPBE are single points on HSE06's structures. The values in r²SCAN+rVV10 and the GGA RPBE are single points on r²SCAN's structures. The periodic images of each stage's fitted dipole are removed by this study's own model of layered dielectrics. Every functional's start, top and end were solved with a search for lower electronic states. This is one step at one site of one model, and another mechanism can be lower. The energies have no vibrations, tunnelling or temperature.", "known_errors": "Against 10 measured activation energies of H₂'s reaction with dangling bonds and of the H's loss, with zero-point terms, HSE06 was 0.35 eV off on average (16% of their size). That missed our marks, but beat predicting no change between like cases. The others' mean misses were: HISS 0.36 eV (17%), r²SCAN 0.39 eV (18%). At the Si and Ge of a channel, its barriers counted from H₂ in the gas were on average 0.33 eV too low (21%), and its energies to free an H atom 0.48 eV too high (18%). Some of the measured barriers count from H₂ dissolved in the oxide, which could move that first error by 0.1 eV (6%) either way. Those are all in Si, SiGe, SiC or SiO₂, and no other material's, passivant's or step's energy was checked. In 162 cases drawn at random, a wider search from another seed found a top over 0.1 eV lower in r²SCAN for 11, by up to 1.05 eV (65% of its barrier). In 124 cases, VASP's r²SCAN barrier on the same structures differed by 0.01 eV on average (0.9%). A site alone was relaxed once from the clean stack's structure, with no search for lower forms. ", "notes": ["In r²SCAN another route's end, with the products placed otherwise, lies 0.18 eV under this one's, so the barrier from there is that much higher."], "conventions": "The reaction energy is the end's less the start's. Each is this route's own local minimum, with the reactants or the products side by side, and their lowest form can lie well under it. Atoms keep their numbers in the clean stack, but for added ones and the site's own H, which follow those, and z runs across the layers. Each near atom is given in one periodic image, so a bond may cross the cell's edge. An IAO charge is an atom's charge in our DFT code's intrinsic atomic orbitals.", "bonds_in_HSE06": {"broken": ["O266–H268"], "formed": ["Si154–O266"]}, "barrier_eV": {"HSE06": 1.25, "HISS": 1.41, "LC-ωPBE": 1.45, "r²SCAN": 1.07, "r²SCAN+rVV10": 1.03, "RPBE": 1.25}, "reverse_barrier_eV": {"HSE06": 0.65, "HISS": 0.88, "LC-ωPBE": 1.0, "r²SCAN": 0.64, "r²SCAN+rVV10": 0.63, "RPBE": 0.38}, "reaction_energy_eV": {"HSE06": 0.6, "HISS": 0.52, "LC-ωPBE": 0.44, "r²SCAN": 0.43, "r²SCAN+rVV10": 0.4, "RPBE": 0.87}, "eV over the neutral dangling bond alone and H₂O in the gas": {"start": {"HSE06": -0.19, "HISS": -0.23, "LC-ωPBE": -0.17, "r²SCAN": -0.38, "r²SCAN+rVV10": -0.58, "RPBE": 0.06}, "top": {"HSE06": 1.05, "HISS": 1.18, "LC-ωPBE": 1.28, "r²SCAN": 0.69, "r²SCAN+rVV10": 0.44, "RPBE": 1.31}, "end": {"HSE06": 0.41, "HISS": 0.29, "LC-ωPBE": 0.28, "r²SCAN": 0.05, "r²SCAN+rVV10": -0.18, "RPBE": 0.93}}, "agreement_of_the_functionals": {"spread_of_the_barrier": "0.42 eV, or 34% of HSE06's barrier", "all_give_the_reaction_energy_one_sign": true}, "paths": {"HSE06": {"distance_along_it_angstrom": [0.0, 2.05, 4.46, 7.23, 10.0, 12.06, 13.13], "uncorrected_energy_eV": [0.0, 0.08, 0.08, 0.59, 0.5, 1.25, 0.6], "lengths_angstrom": {"Si154–O266": [5.62, 5.75, 5.16, 3.45, 1.94, 1.74, 1.63], "O266–H268": [0.96, 0.96, 0.96, 0.96, 1.0, 1.19, 2.09]}}, "r²SCAN": {"distance_along_it_angstrom": [0.0, 2.1, 4.52, 7.84, 10.36, 12.43, 13.53], "uncorrected_energy_eV": [0.0, 0.05, 0.1, 0.65, 0.65, 1.06, 0.43], "lengths_angstrom": {"Si154–O266": [5.65, 5.83, 5.04, 3.17, 2.12, 1.74, 1.63], "O266–H268": [0.97, 0.96, 0.96, 0.96, 0.99, 1.18, 2.12]}}}, "hydrogen's_vibrations_in_r²SCAN": {"moving_atoms_with_all_others_held": ["H268"], "harmonic_modes_per_cm": {"start": [501, 1171, 3616], "top": ["1632i", 546, 995], "end": [471, 575, 799]}, "zero_point_energy_to_add_eV": {"barrier": {"H": -0.232, "D": -0.164}, "reverse_barrier": {"H": -0.019, "D": -0.013}, "reaction_energy": {"H": -0.213, "D": -0.151}}}, "rates": {"about": "Estimates as (kT/h) exp(−barrier/kT), with any zero-point term above, and with no entropy or tunnelling. They are for atoms that already lie as at that end, so the supply of a reactant isn't in them. A barrier under 0.15 eV has none, nor has a path with no top between its ends, or an end that is held or that lies over a dip. The isotope ratio is from the harmonic partition functions of the modes above. An error of 0.1 eV is a factor of 18 at 125 °C, and of 6 at 400 °C.", "forward at 125 °C": {"log10_per_second": {"HSE06": 0.0, "HISS": -2.0, "LC-ωPBE": -2.5, "r²SCAN": 2.3, "r²SCAN+rVV10": 2.8, "RPBE": 0.0}, "spread_in_decades": 5.3, "rate_over_that_with_D_for_every_moving_H": 7.2}, "forward at 400 °C": {"log10_per_second": {"HSE06": 5.5, "HISS": 4.3, "LC-ωPBE": 4.0, "r²SCAN": 6.9, "r²SCAN+rVV10": 7.2, "RPBE": 5.5}, "spread_in_decades": 3.2, "rate_over_that_with_D_for_every_moving_H": 3.2}, "reverse at 125 °C": {"log10_per_second": {"HSE06": 4.9, "HISS": 2.0, "LC-ωPBE": 0.5, "r²SCAN": 5.1, "r²SCAN+rVV10": 5.2, "RPBE": 8.3}, "spread_in_decades": 7.8, "rate_over_that_with_D_for_every_moving_H": 1.4}, "reverse at 400 °C": {"log10_per_second": {"HSE06": 8.4, "HISS": 6.7, "LC-ωPBE": 5.8, "r²SCAN": 8.5, "r²SCAN+rVV10": 8.6, "RPBE": 10.4}, "spread_in_decades": 4.6, "rate_over_that_with_D_for_every_moving_H": 1.4}}, "electrons_in_HSE06": {"gap of 4H-SiC, eV": 3.13, "start": {"iao_charges": {"O266": -0.82, "H267": 0.39, "H268": 0.39, "Si154": 0.78}, "hirshfeld_spins": {"Si154": 0.58}, "localised orbitals over the valence edge of 4H-SiC": [{"eV": -1.37, "spin": "down", "filling": 1.0, "largest_shares": {"O266": 0.61}}, {"eV": 1.02, "spin": "up", "filling": 1.0, "largest_shares": {"Si154": 0.5}}, {"eV": 3.33, "spin": "down", "filling": 0.0, "largest_shares": {"Si154": 0.37}}]}, "top": {"iao_charges": {"O266": -0.69, "H267": 0.42, "H268": 0.16, "Si154": 1.2}, "hirshfeld_spins": {"H268": 0.24, "O266": 0.11, "Si170": 0.1, "Si154": 0.07}, "localised orbitals over the valence edge of 4H-SiC": [{"eV": 3.33, "spin": "up", "filling": 1.0, "largest_shares": {"H268": 0.33, "O266": 0.09, "Si154": 0.06}}]}, "end": {"iao_charges": {"O266": -0.81, "H267": 0.41, "H268": 0.05, "Si154": 1.29}, "hirshfeld_spins": {"H268": 0.56, "Si170": 0.11}, "localised orbitals over the valence edge of 4H-SiC": [{"eV": -0.4, "spin": "up", "filling": 1.0, "largest_shares": {"H268": 0.42, "O236": 0.08, "O266": 0.07}}, {"eV": 4.15, "spin": "down", "filling": 0.0, "largest_shares": {"H268": 0.48}}]}}, "ends_in_HSE06": {"start": [{"atom": "O266", "bonds_angstrom": {"H267": 0.959, "H268": 0.963}, "bond_angles_degrees": [104.8]}, {"atom": "H267", "bonds_angstrom": {"O266": 0.959}}, {"atom": "H268", "bonds_angstrom": {"O266": 0.963}}, {"atom": "Si154", "bonds_angstrom": {"C147": 1.882, "C148": 1.884, "C156": 1.89}, "bond_angles_degrees": [109.7, 110.2, 110.3]}], "end": [{"atom": "O266", "bonds_angstrom": {"H267": 0.96, "Si154": 1.63}, "bond_angles_degrees": [119.6]}, {"atom": "H267", "bonds_angstrom": {"O266": 0.96}}, {"atom": "H268", "bonds_angstrom": {}}, {"atom": "Si154", "bonds_angstrom": {"O266": 1.63, "C147": 1.868, "C148": 1.876, "C156": 1.882}, "bond_angles_degrees": [106.2, 109.5, 109.9, 110.2, 110.3, 110.6]}]}, "near_atoms_in_HSE06_angstrom": {"start": {"H268": [3.13, 3.53, 0.77], "O266": [3.48, 3.27, 1.63], "H267": [2.94, 2.53, 1.9], "O238": [-0.23, 0.3, 2.28], "Si170": [-0.87, -1.2, 2.02], "O254": [1.53, -1.23, -1.34], "O242": [-2.07, -0.99, 0.94], "Si154": [-0.27, 1.56, -2.18], "O215": [-1.58, -1.81, -1.58], "O236": [0.21, -2.32, 1.63], "Si167": [2.8, -0.63, -0.47], "O246": [2.74, 1.0, -0.63], "O203": [2.81, -0.9, 1.12], "O257": [-3.12, 0.99, -0.59], "Si146": [1.32, -0.93, -2.97], "C148": [1.29, 0.94, -3.05], "O211": [-0.65, 3.43, 0.67], "C147": [-1.79, 0.83, -3.02], "Si145": [-1.75, -1.04, -3.03], "Si157": [2.79, 1.6, -2.14], "C156": [-0.34, 3.44, -2.23], "Si153": [-3.29, 1.49, -2.12], "Si180": [-1.1, 4.12, -0.69], "O247": [2.91, 0.88, 3.18], "Si176": [3.66, -0.39, 2.44], "C159": [2.75, 3.46, -2.18], "O225": [2.46, 4.18, -0.94], "Si125": [1.27, 1.53, -4.82], "Si142": [1.21, 4.02, -3.1], "Si122": [-1.8, 1.49, -4.8], "Si141": [-1.83, 4.05, -3.2], "Si174": [3.15, 1.46, 4.72], "O233": [-6.08, 4.44, 1.61]}, "top, those over 0.1 Å from the start": {"H268": [0.0, 0.0, 0.0], "O266": [-0.19, 1.02, -0.56], "H267": [-0.16, 1.74, 0.1], "O238": [-0.23, 0.38, 2.34]}, "end, those over 0.1 Å from the start": {"H268": [0.01, -0.85, 0.2], "O266": [-0.3, 1.04, -0.64], "H267": [0.22, 1.49, 0.03], "O236": [0.24, -2.4, 1.81]}}, "other_routes_in_r²SCAN": ["Its top lies 0.20 eV over the given one's."], "run_times": ["r²SCAN relaxation in our DFT code (265 atoms): 40 s on 16 vCPUs (AMD EPYC).", "r²SCAN single point with a search for lower states in our DFT code, 2 runs (264 to 265 atoms): 95 to 476 s each on 16 vCPUs (AMD EPYC, Intel Xeon).", "sketches of the reaction's routes from a model of springs: 5 s on 2 vCPUs (AMD EPYC).", "searches for saddles and their ends with a learned potential, and not DFT (267 atoms): 93 s on one shared H100.", "r²SCAN single point in our DFT code, 6 runs (267 atoms): 64 to 125 s each on 16 vCPUs (AMD EPYC, Intel Xeon).", "r²SCAN relaxation of a reaction's end in our DFT code, 7 runs (264 to 267 atoms): 98 to 430 s each on 16 vCPUs (AMD EPYC, Intel Xeon).", "search of the reaction's routes with the learned potential PET-MAD (267 atoms): 1,847 s on 16 vCPUs (AMD EPYC).", "r²SCAN relaxation of a reaction's end in our DFT code, 4 runs (267 atoms): 15 to 18 s each on one H100.", "r²SCAN elastic band in our DFT code, 2 runs (267 atoms): 154 to 156 s each on one H100.", "r²SCAN single point with a search for lower states in our DFT code, 3 runs (267 atoms): 12 to 13 s each on one H100.", "HSE06 relaxation in our DFT code (265 atoms): 244 s on 16 vCPUs (AMD EPYC).", "HSE06 single point with a search for lower states in our DFT code (265 atoms): 29 s on one H200.", "HSE06 relaxation of a reaction's end in our DFT code, 3 runs (264 to 267 atoms): 19 to 22 s each on one H100.", "HSE06 elastic band in our DFT code (267 atoms): 346 s on one H100.", "HSE06 single point with a search for lower states in our DFT code, 4 runs (264 to 267 atoms): 28 to 34 s each on one H100.", "HISS single point with a search for lower states in our DFT code, 5 runs (264 to 267 atoms): 44 to 60 s each on one H100.", "RPBE single point with a search for lower states in our DFT code, 3 runs (267 atoms): 11 to 12 s each on one H100.", "RPBE single point with a search for lower states in our DFT code, 2 runs (264 to 265 atoms): 102 to 174 s each on 16 vCPUs (AMD EPYC, Intel Xeon 6975P-C).", "r²SCAN+rVV10 single point with a search for lower states in our DFT code, 3 runs (267 atoms): 12 to 13 s each on one H100.", "r²SCAN+rVV10 single point with a search for lower states in our DFT code, 2 runs (264 to 265 atoms): 130 to 272 s each on 16 vCPUs (AMD EPYC, Intel Xeon).", "LC-ωPBE single point with a search for lower states in our DFT code, 5 runs (264 to 267 atoms): 68 to 78 s each on one H100.", "r²SCAN displacements of hydrogen in our DFT code, 3 runs (267 atoms): 439 to 459 s each on 16 vCPUs (AMD EPYC 9755)."]}